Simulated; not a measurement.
{"formula": "C4H2CsN3O4", "space_group": "P2_1/c", "property": "effective masses", "method": {"name": "r²SCAN+rVV10 without spin–orbit coupling or phonons, as the bare bands' conductivity masses, averaged over each edge's carriers at 300 K", "program": "The DFT code and BoltzTraP2 26.3.1", "known_error": "We have no test on bands as narrow as its holes', whose masses depend strongly on the functional, and whose real carriers often hop as small polarons, while in our tests the electrons' masses of 12 semiconductors were 8% off HSE06's."}, "notes": ["A carrier's mass is the harmonic mean over directions.", "The distance to the next band is the least at one k-point, among the states within 0.1 eV of the edge.", "Values are capped at 50 mₑ. A heavier mass is only rough, and the interpolation's noise can make it far too light.", "Coordinates of k are in the reciprocal axes of the conventional cell.", "The remaining notes are on the crystal's structure and ground state.", "The gap in r²SCAN+rVV10 is typically 20 to 30% too narrow, by our tests."], "caution": "The crystal's structure or ground state is in some doubt; see the notes after the results.", "values": {"electron_mass_mₑ": 3.0, "electron_masses_by_direction_mₑ": {"at 2° from c": 1.8, "along b": 2.8, "at 2° from the normal to the bc plane": 9.4}, "electron_density_of_states_mass_mₑ": 3.1, "effective_density_of_conduction_states_at_300_K_per_cm3": 1.4e+20, "conduction_bottom_at": "zone-boundary point k = (0.5, 0, 0)", "distance_to_the_next_conduction_band_eV": 0.06, "hole_mass_mₑ": 11, "hole_masses_by_direction_mₑ": {"along b": 4.6, "along [101]": 18, "at 3° from [10−1]": "over 50"}, "hole_density_of_states_mass_mₑ": 12, "effective_density_of_valence_states_at_300_K_per_cm3": 1e+21, "valence_top_at": "near k = (0.18, 0, −0.2)", "distance_to_the_next_valence_band_eV": 0.0}, "structure": {"cell": {"a": 8.263, "b": 10.461, "c": 7.874, "beta": 95.53}, "sites": [["Cs", "4e", 0.1551, 0.1503, 0.3985], ["C", "4e", 0.1898, 0.505, 0.4324], ["C", "4e", 0.2362, 0.6374, 0.4802], ["C", "4e", 0.3595, 0.6843, 0.5966], ["C", "4e", 0.4863, 0.6251, 0.72], ["O", "4e", 0.0867, 0.0199, 0.8155], ["O", "4e", 0.2653, 0.0859, 0.0243], ["O", "4e", 0.4165, 0.1971, 0.699], ["O", "4e", 0.481, 0.5029, 0.7319], ["N", "4e", 0.1538, 0.7383, 0.4063], ["N", "4e", 0.2187, 0.6563, 0.9708], ["N", "4e", 0.3424, 0.6884, 0.0842], ["H", "4e", 0.4088, 0.6175, 0.1515], ["H", "4e", 0.3579, 0.0507, 0.112]], "relaxed_in": "r²SCAN+rVV10", "starting_structure": "a measured one from the Crystallography Open Database"}, "ground_state": {"method": "r²SCAN+rVV10", "program": "dft", "energy_above_hull_meV_per_atom": 174, "magnetic_order": "none"}, "notes_on_the_results": {"notes": ["Holes, whose edge lies at a point near k = (0.18, 0, −0.2): 4.56 mₑ along b, 17.7 along [101] and 130 at 3° from [10−1], with a harmonic mean of 10.6. Their density-of-states mass, with all bands and valleys, is 11.8 mₑ. At the edge's own wavevector, the next band lies 0.04 eV lower. Among the states within 0.1 eV of the edge, that vertical distance falls to zero.", "The remaining notes are on the crystal's structure and ground state.", "Its volume ends 6% smaller than in the measured structure from which it began."]}, "run_times": {"this_property": ["r²SCAN+rVV10 single point with band energies, 6 runs (56 atoms, 16 k-points): from 10 s (bands at 1 k-point) to 74 s (bands at 320 k-points) on 16 vCPUs (AMD EPYC), summing to 4.4 min.", "BoltzTraP2, band interpolation and Boltzmann transport (56 atoms, 14 bands, 353 irreducible k-points): 5 s on 4 vCPUs (AMD EPYC).", "Together these used 70 vCPU-minutes."]}}